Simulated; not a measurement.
{"formula": "SrAgCoF6", "space_group": "P4_2nm", "property": "band gap and magnetic moments under pressure", "method": {"name": "r²SCAN+U (U = 2.3 eV on Co), from cells of slightly less and more volume with the shape and atoms relaxed, at 0 K", "program": "dft", "known_error": "In our tests of r²SCAN on nine mostly stiff crystals without moments, the gap's dE/d ln V was on average 1.0 eV from the measured one and its dE/dP 7 meV per GPa, though a soft crystal's error per GPa can be many times that, and those tests say nothing of a magnet's slopes."}, "notes": ["The remaining notes are on the crystal's structure and ground state.", "In our tests on five chlorides and bromides, the gap in r²SCAN with a U was up to 1.5 eV too narrow. We have tested no fluoride, whose gap may be several eV too narrow.", "r²SCAN+U can choose the wrong magnetic order, or give one to a crystal that really has none."], "caution": "Some of these results are doubtful; see the notes after them.", "values": {"gap_slope_with_pressure_meV_per_GPa": -59.3, "gap_slope_with_log_volume_eV": 3.95, "least_direct_gap_slope_with_log_volume_eV": 3.85, "log_moment_slope_with_log_volume": 0.07, "hydrostatic_bulk_modulus_GPa": 66.7}, "structure": {"cell": {"a": 5.167, "c": 10.469}, "sites": [["Ag", "2a", 0, 0, 0], ["Sr", "2a", 0, 0, 0.329], ["Co", "2a", 0, 0, 0.6636], ["F", "4c", 0.1792, 0.1792, 0.8017], ["F", "4c", 0.1804, 0.1804, 0.5251], ["F", "4c", 0.2435, 0.2435, 0.1664]], "relaxed_in": "r²SCAN+U (U = 2.3 eV on Co)", "starting_structure": "a calculated one from the Alexandria database"}, "ground_state": {"method": "r²SCAN+U", "program": "dft", "energy_above_hull_meV_per_atom": 59, "band_gap_eV": 0.92, "magnetic_order": "antiferromagnetic"}, "notes_on_the_results": {"notes": ["With 2% less and more volume (steps of 0.02 in ln V), and the shape and atoms relaxed, in the same magnetic order, the pressure changes by +1.40 and −1.26 GPa, which is a bulk modulus of 66.7 GPa. Each 1% of volume changes a by 0.41% and c by 0.18%.", "The r²SCAN+U gap changes by −77 meV when squeezed and by +81 meV when stretched, so dE/d ln V is 3.95 eV and dE/dP is −59.3 meV per GPa.", "The least direct gap changes by −75 meV when squeezed and by +79 meV when stretched, so its dE/d ln V is 3.85 eV and its dE/dP is −57.8 meV per GPa.", "The integral of the spin density's size, which is 0.45 μB per atom, changes by −0.15% when squeezed and by +0.14% when stretched, so d ln m/d ln V is 0.07.", "Its elastic constants didn't settle whether the structure is mechanically stable, and these results are for it with its symmetry kept."]}, "run_times": {"this_property": ["r²SCAN+U relaxation in a fixed cell, 5 runs (36 atoms, 75 k-points, spin-polarised): from 36 s to 3.2 min (both of those: 4 steps) on 16 vCPUs, summing to 11 min.", "r²SCAN+U single point with band energies, 3 runs (36 atoms, 75 k-points, bands at 16 k-points, spin-polarised): 23 to 47 s each on 16 vCPUs, summing to 96 s.", "Together these used 3.3 vCPU-hours."]}}